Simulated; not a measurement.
{"series": "N in place of O, in a stack of amorphous HfO₂ between TaN(001) electrodes, by its depth", "what_changes": "its depth", "about": "These values are gathered from the members' own records, and the series may have further members that aren't given here. A pair of members is compared in the methods that have both. The methods disagree on it if two put it in opposite orders, each by more than any stated margin, and it's otherwise too close to tell if one is within that margin. Signs are counted likewise. A percentage is null where the mean size is within the margin. Agreement between methods doesn't show that they're right.", "quantities": [{"quantity": "the formation energy at the electrode's Fermi level, with atoms from their elements, in eV", "methods_and_checks": ["Plane-wave PAW DFT, with waves that fade out about a cutoff of 510 eV and end at 561, a shifted 2×2×1 k-mesh and 0.2 eV of Gaussian smearing, extrapolated to none. The meta-GGA r²SCAN relaxed all the atoms, and so did the screened hybrid HSE06 for a defect that was put over 3.5 Å into the oxide. The other values, with the meta-GGA LAK's and the GGA PBEsol's, are single points on r²SCAN's structures. Each functional's last run had a search for lower electronic states, and a free spin unless a note says otherwise. A hybrid gives the oxide the widest gap of these, and is the least suited to the metal. Against 10 measured barriers for electrons, in stacks with stoichiometric interfaces, HSE06 was 1.34 eV off on average (42% of their size), mostly too low. That failed our check, as it did no better between like cases than predicting no change. Against 8 measured barriers for electrons, in stacks with oxidised interfaces, HSE06 was 0.80 eV off on average (25% of their size), mostly too low. That failed our check, as it did no better between like cases than predicting no change. A defect's shift of the barrier had the measured sign in 9 of 9 cases in HSE06, as a median over sites, though 7 of those medians were under 0.1 eV. No formation energy or size of a shift was checked. The members also differ in their sites' own bonding. The cell is neutral, so any charge on the defect comes from the electrodes, whose Fermi level sets it. Every value is for this cell's 8.0 × 10¹³ defects per cm², with no correction to a lone defect. Inside the oxide that density favours smaller charges, lowers a positive defect's levels and raises a negative one's. No value has vibrations or temperature. "], "members": [{"member": "2.1 Å from the electrode's outer plane at interface 1, where O193 had three Hf and one Ta", "HSE06": 2.37, "LAK": 2.43, "r²SCAN": 2.39, "PBEsol": 2.28}, {"member": "8.2 Å from the electrode's outer plane at interface 1, in the amorphous HfO₂, where O146 had three Hf", "note": "In HSE06 the spins of far atoms differ from the clean stack's, which adds noise to that energy.", "HSE06": 3.08, "LAK": 3.09, "r²SCAN": 3.08}], "agreement": {"margin": 0.05, "all methods": {"on_each_member's_sign": {"agree": 2, "disagree": 0}, "on_each_pair's_order": {"agree": 1, "disagree": 0}}, "LAK against HSE06": {"on_each_member's_sign": {"agree": 2, "disagree": 0}, "on_each_pair's_order": {"agree": 1, "disagree": 0}, "mean_difference": 0.035, "mean_absolute_difference_as_percent_of_the_mean_size": 1.3, "mean_absolute_difference_in_changes_between_members_as_percent_of_their_mean_size": 7.0}, "r²SCAN against HSE06": {"on_each_member's_sign": {"agree": 2, "disagree": 0}, "on_each_pair's_order": {"agree": 1, "disagree": 0}, "mean_difference": 0.01, "mean_absolute_difference_as_percent_of_the_mean_size": 0.4, "mean_absolute_difference_in_changes_between_members_as_percent_of_their_mean_size": 2.8}}}]}